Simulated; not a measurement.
{"material": "WS₂ on ZrNI", "family": "stacked monolayers of unlike semiconductors", "design": {"first": "ZrNI", "second": "WS2"}, "what": "The band offsets of one monolayer on another. The barrier for an electron is the second sheet's conduction edge less the first's, and for a hole the first's valence edge less the second's. Where a sheet's two faces are of different elements, the one named last faces the other sheet. A polar sheet's free structure may be given either way up. No sheet's stability was tested. Structures are Cartesian, in Å.", "method": "Each free sheet is relaxed in r²SCAN+rVV10 within its structure type, after a rough relaxation in PBEsol. Its band edges against the vacuum are HSE06's, with r²SCAN's shift by spin–orbit coupling. A slightly strained common cell, relaxed in r²SCAN+rVV10, adds the dipole that joining makes. It stands for a twisted or incommensurate stack, on which the spacing and binding depend. The sheets' mixing of states and screening of each other are left out, as are excitons, and an alloy is one ordered cell. All is in VASP, without spin polarisation.", "check_against_measurements": {"summary": "No barrier for electrons was scored against a measurement in this family. Five between dichalcogenides of Mo, W or Pt were missed by 0.07 eV on average (Baranowski 2017, Li 2021, Catanzaro 2023, Zhao 2024, Zhang 2025). The one that was found for another sheet, from MoS₂ into BN, is converted from two measurements for holes that disagree (Xing 2020, Huberich 2026), and the calculation is 1.3 eV under their mean. The barrier for holes failed its check, mostly through doubtful measurements that it missed by up to 2.8 eV, as from WSe₂ into SnS₂ (Zribi 2019). It was 0.4 to 0.5 eV too small into BN from three dichalcogenides (Ulstrup 2019, Sushko 2020, Magorrian 2022), and 0.4 too large from MoSe₂ into PbI₂ (Xiao 2020). From WS₂ into GaS it is 0.97 eV, against 0.58 for stoichiometric GaS and 0.92 for a sulphur-poor film (Lu 2021). The least change below is a guess from those misses. No binding energy was checked.", "properties": {"barrier for electrons": {"bar": "unchecked", "least_change_taken_as_resolved": "0.6 eV"}}, "failed": {"barrier for holes": "an error in a change of 1.12 eV, against a bar of 0.35 and 1.07 for predicting no change, mostly through three doubtful measurements among nine"}}, "caution": "Some of these results are doubtful; see the notes after them.", "first": {"name": "ZrNI", "formula": "ZrNI", "structure_type": "like β-ZrNCl", "edges_against_the_facing_vacuum_eV": {"r2SCAN": {"valence": -5.432, "conduction": -4.397}, "HSE06": {"valence": -5.728, "conduction": -4.191}, "HSE06_with_spin_orbit_shift": {"valence": -5.343, "conduction": -4.175}}, "edges_in_this_cell's_zone": ["Γ", "K"], "gap_eV": 1.168, "least_direct_gap_eV": 2.398, "vacuum_rise_from_far_to_facing_side_eV": -0.0, "before_relaxing": {"symbols": ["I", "Zr", "N", "N", "Zr", "I"], "cell": [[3.62, 0.0, 0.0], [-1.81, 3.135012, 0.0], [0.0, 0.0, 21.206068]], "positions": [[1.81, 1.045004, 7.0], [0.0, 0.0, 9.303034], [-0.0, 2.090008, 9.753034], [0.0, 0.0, 11.453034], [-0.0, 2.090008, 11.903034], [1.81, 1.045004, 14.206068]]}, "relaxed": {"symbols": ["I", "Zr", "N", "N", "Zr", "I"], "cell": [[3.727446, 0.0, 0.0], [-1.863723, 3.228063, 0.0], [0.0, 0.0, 20.955264]], "positions": [[1.863723, 1.076021, 7.0], [0.0, -0.0, 9.203664], [0.0, 2.152042, 9.609057], [0.0, -0.0, 11.346207], [0.0, 2.152042, 11.7516], [1.863723, 1.076021, 13.955264]]}}, "second": {"name": "WS2", "formula": "WS2", "structure_type": "trigonal prisms, like MoS₂", "edges_against_the_facing_vacuum_eV": {"r2SCAN": {"valence": -5.894, "conduction": -3.929}, "HSE06": {"valence": -6.093, "conduction": -3.777}, "HSE06_with_spin_orbit_shift": {"valence": -5.878, "conduction": -3.834}}, "edges_in_this_cell's_zone": ["K", "K"], "gap_eV": 2.044, "least_direct_gap_eV": 2.044, "vacuum_rise_from_far_to_facing_side_eV": -0.0, "before_relaxing": {"symbols": ["S", "W", "S"], "cell": [[3.1702, 0.0, 0.0], [-1.5851, 2.745474, 0.0], [0.0, 0.0, 17.166287]], "positions": [[0.0, 1.830316, 7.0], [0.0, 0.0, 8.583144], [0.0, 1.830316, 10.166287]]}, "relaxed": {"symbols": ["S", "W", "S"], "cell": [[3.173337, 0.0, 0.0], [-1.586668, 2.74819, 0.0], [0.0, 0.0, 17.126216]], "positions": [[-0.0, 1.832127, 7.0], [-0.0, 0.0, 8.563108], [-0.0, 1.832127, 10.126216]]}}, "alignment": "type I, with both carriers lowest in ZrNI", "barriers_from_first_into_second_eV": {"electron": 0.412, "hole": 0.464}, "stack": {"principal_strains": [[-0.0084, -0.0084], [0.0087, 0.0087]], "spacing_A": 3.621, "rigid_binding_meV_per_A2": 16.48, "rise_of_second_sheet_by_the_dipole_eV": 0.071, "before_relaxing": {"symbols": ["I", "Zr", "N", "N", "Zr", "I", "I", "Zr", "N", "N", "Zr", "I", "I", "Zr", "N", "N", "Zr", "I", "S", "W", "S", "S", "W", "S", "S", "W", "S", "S", "W", "S"], "cell": [[6.401633, 0.0, 0.0], [3.200817, 5.543978, 0.0], [0.0, 0.0, 27.61848]], "positions": [[4.267756, 3.695985, 7.0], [0.0, 0.0, 9.203664], [2.133878, 0.0, 9.609057], [0.0, 0.0, 11.346207], [2.133878, 0.0, 11.7516], [4.267756, 3.695985, 13.955264], [4.267756, -0.0, 7.0], [3.200817, 1.847993, 9.203664], [5.334694, 1.847993, 9.609057], [3.200817, 1.847993, 11.346207], [5.334694, 1.847993, 11.7516], [4.267756, -0.0, 13.955264], [1.066939, 1.847993, 7.0], [6.401633, 3.695985, 9.203664], [2.133878, 3.695985, 9.609057], [6.401633, 3.695985, 11.346207], [2.133878, 3.695985, 11.7516], [1.066939, 1.847993, 13.955264], [3.510817, 2.017993, 20.61848], [1.910408, 2.941989, 19.055372], [3.510817, 2.017993, 17.492264], [6.711634, 2.017993, 20.61848], [5.111225, 2.941989, 19.055372], [6.711634, 2.017993, 17.492264], [5.111226, 4.789981, 20.61848], [0.31, 0.17, 19.055372], [5.111226, 4.789981, 17.492264], [8.312042, 4.789981, 20.61848], [3.510817, 0.17, 19.055372], [8.312042, 4.789981, 17.492264]]}, "relaxed": {"symbols": ["I", "Zr", "N", "N", "Zr", "I", "I", "Zr", "N", "N", "Zr", "I", "I", "Zr", "N", "N", "Zr", "I", "S", "W", "S", "S", "W", "S", "S", "W", "S", "S", "W", "S"], "cell": [[6.401633, 0.0, 0.0], [3.200817, 5.543978, 0.0], [0.0, 0.0, 27.717956]], "positions": [[4.267249, 3.695604, 7.00004], [-0.001442, -0.001744, 9.209073], [2.132977, -0.000607, 9.621296], [-0.00101, -0.000707, 11.365274], [2.133418, 0.000476, 11.776677], [4.266199, 3.694477, 13.990769], [4.267267, -0.000472, 7.00002], [3.199209, 1.846425, 9.208633], [5.334302, 1.847354, 9.621237], [3.200897, 1.847903, 11.36306], [5.333544, 1.84733, 11.77534], [4.263666, 0.001816, 13.988805], [7.467915, 1.847611, 7.0], [6.399782, 3.694557, 9.209215], [2.13292, 3.695429, 9.621267], [6.400806, 3.695603, 11.365326], [2.13317, 3.694795, 11.775503], [7.472632, 1.846469, 13.983927], [3.511882, 2.01845, 20.717052], [1.91166, 2.941835, 19.163602], [3.511034, 2.017542, 17.605012], [6.711852, 2.019168, 20.717956], [5.110215, 2.944312, 19.162949], [6.708652, 2.020359, 17.614102], [5.113106, 4.791523, 20.717146], [0.311696, 0.171028, 19.163934], [5.114512, 4.794006, 17.607445], [8.313708, 4.790311, 20.717563], [3.513685, 0.170975, 19.162525], [8.316354, 4.787912, 17.609871]]}}, "notes_on_the_results": {"warnings": ["One barrier is too near zero for this method to settle the type of alignment."]}, "run_times": ["r²SCAN+rVV10 relaxation of a free sheet in VASP, on 9×9 k-points (6 atoms): 434 s on 16 vCPUs (AMD EPYC).", "r²SCAN and HSE06 bands of a free sheet in VASP, on 12×12 k-points (6 atoms): 520 s on 16 vCPUs (AMD EPYC).", "r²SCAN bands of a free sheet with spin–orbit coupling in VASP, on 24×24 k-points (6 atoms): 272 s on 16 vCPUs (Intel Xeon).", "r²SCAN+rVV10 relaxation of a free sheet in VASP, on 10×10 k-points (3 atoms): 177 s on 16 vCPUs (AMD EPYC).", "r²SCAN and HSE06 bands of a free sheet in VASP, on 18×18 k-points (3 atoms): 328 s on 16 vCPUs (AMD EPYC).", "r²SCAN bands of a free sheet with spin–orbit coupling in VASP, on 36×36 k-points (3 atoms): 400 s on 16 vCPUs (AMD EPYC).", "r²SCAN+rVV10 search for the stack's spacing in VASP, on 4×4 k-points (30 atoms): 1,623 s on 16 vCPUs (AMD EPYC).", "r²SCAN+rVV10 relaxation of the stack in VASP, on 4×4 k-points (30 atoms): 1,291 s on 16 vCPUs (Intel Xeon).", "r²SCAN+rVV10 energy and dipole of the stack in VASP, on 4×4 k-points (30 atoms): 447 s on 16 vCPUs (AMD EPYC).", "r²SCAN+rVV10 energy and dipole of the stack's lower sheet in VASP, on 4×4 k-points (18 atoms): 333 s on 16 vCPUs (AMD EPYC).", "r²SCAN+rVV10 energy and dipole of the stack's upper sheet in VASP, on 4×4 k-points (12 atoms): 187 s on 16 vCPUs (AMD EPYC)."]}